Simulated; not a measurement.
{"formula": "Zr2Pd9Cu", "space_group": "P4/mmm", "property": "Bader charges", "method": {"name": "r²SCAN, with Bader's analysis of the density", "program": "our DFT code", "known_error": "In our tests on over 100 crystals, our DFT code's and VASP's mean charges of an element differed by 0.01 e in the median, and by about 0.3 e at most, in perchlorates, where our DFT code's match a calculation with all the electrons."}, "notes": ["Sites are numbered by element in the order of the structure's list, and are given only where an element's atoms differ by 0.05 e or more.", "A Bader charge is not an oxidation state: in a salt it's usually smaller, and in an alloy it also counts how the atoms share the space.", "Our own script averages the atoms' charges, and gives any maximum of the density on a bond between two like atoms of a non-metal or metalloid to those atoms.", "Electrons between the atoms, as in an electride, count as an atom's unless the density has a maximum there."], "structure": {"cell": {"a": 3.973, "c": 11.744}, "sites": [["Zr", "2g", 0, 0, 0.3243], ["Pd", "1c", 0.5, 0.5, 0], ["Pd", "2e", 0, 0.5, 0.5], ["Pd", "2h", 0.5, 0.5, 0.332], ["Pd", "4i", 0, 0.5, 0.1621], ["Cu", "1a", 0, 0, 0]], "relaxed_in": "r²SCAN", "starting_structure": "a calculated one from the Alexandria database"}, "values": {"mean_charges_e": {"Zr": 1.82, "Pd": -0.43, "Cu": 0.26}, "charges_of_unlike_sites_e": {"Pd1": -0.17, "Pd2": -0.55, "Pd3": -0.55, "Pd4": -0.38}, "mean_basin_volumes_Å3": {"Zr": 12.3, "Pd": 16.5, "Cu": 12.0}}, "ground_state": {"method": "r²SCAN", "program": "our DFT code", "energy_above_hull_meV_per_atom": 12, "magnetic_order": "none"}, "run_times": {"this_property": ["Our DFT code, r²SCAN single point with Bader charges (12 atoms, 486 k-points): 33 s on 4 vCPUs (AMD EPYC)."]}}